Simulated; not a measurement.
{"formula": "NaAlPo2", "space_group": "I4/mcm", "property": "refractive index and optical absorption", "method": {"name": "r²SCAN+rVV10 by independent particles, moved to HSE06's gap, without excitons, local fields, phonons or spin–orbit coupling", "program": "dft", "known_error": "In our test on PbTe, whose gap spin–orbit coupling nearly closes, this method falsely made it a solar cell of 28% efficiency."}, "notes": ["If p, d or f levels of Po form a band edge, spin–orbit coupling mixes them, which can brighten a weak or forbidden transition, though not one that parity forbids, and can shrink the spread between polarisations.", "The onsets share the error of HSE06's gap. We have no test against measurement on compounds of Po or At, and in our tests on 56 of Tl, Pb or Bi, HSE06 without spin–orbit coupling missed the measured gap by 0.5 eV on average, and was usually too wide.", "Coordinates of k are in the reciprocal axes of the conventional cell.", "The remaining notes are on the crystal's structure and ground state.", "Nearly all the compounds of Po from which the hull is built are copies of like elements' compounds, so a missing competing phase is likelier than usual.", "Without spin–orbit coupling, the gap in r²SCAN+rVV10 of a compound of Pb, Bi or Po can be far wider than the real one, as it is in PbTe and Bi₂Te₃.", "With spin–orbit coupling a gap in r²SCAN+rVV10 is usually too narrow, so it needn't be nearer the real one than the gap without."], "caution": "Some of these results are doubtful; see the notes after them.", "structure": {"cell": {"a": 8.408, "c": 7.003}, "sites": [["Na", "4a", 0, 0, 0.25], ["Al", "4b", 0, 0.5, 0.25], ["Po", "8h", 0.1777, 0.6777, 0]], "relaxed_in": "r²SCAN+rVV10", "starting_structure": "a calculated one, made by putting other elements into a structure from the Materials Project or the Crystallography Open Database, with its cell estimated from like compounds, by learned potentials and a fit to DFT's volumes"}, "values": {"refractive_index_at_long_wavelengths": 2.95, "electronic_permittivity": 8.71, "refractive_index_at_589_nm": 3.51, "refractive_index_at_589_nm_by_polarisation": {"across c": 3.42, "along c": 3.7}, "birefringence_at_long_wavelengths": 0.276, "birefringence_at_589_nm": 0.288, "abbe_number": null, "onset_of_direct_absorption_at_1_per_μm_eV": 1.96, "onset_above_band_gap_eV": 0.51, "onset_of_direct_absorption_at_10_per_μm_eV": 2.54, "direct_absorption_at_589_nm_per_μm": 2.6, "efficiency_of_an_ideal_solar_cell_0.5_μm_thick_by_direct_absorption_percent": 17.8}, "ground_state": {"method": "r²SCAN+rVV10", "program": "dft", "energy_above_hull_meV_per_atom": 0, "magnetic_order": "none"}, "notes_on_the_results": {"notes": ["Spin–orbit coupling takes much of HSE06's least direct gap, so this spectrum, which lacks it, may be far from the real one.", "Every transition is moved up by 0.23 eV, which makes the least direct gap 1.47 eV, as in HSE06. The band gap in HSE06 is 1.44 eV, and without phonons nothing is absorbed between the two.", "The transition across r²SCAN+rVV10's least direct gap, at the zone-boundary point k = (1, 0, 0), is forbidden or nearly so: its Kane energy 2|p|²/m is under 0.01 eV. The first transition at that point whose mean Kane energy is 1 eV or more lies 1.46 eV higher.", "Direct absorption that is under 1 per μm, but can still matter in a thick piece, begins at the least direct gap of 1.47 eV.", "Some polarisation reaches 1 per μm at 1.81 eV, and at 2.01 eV all of them do, a spread of 0.20 eV. By axis, it is first reached at 2.01 eV across c and 1.81 eV along c.", "Up to 8 eV, the mean ε₂, smoothed by 0.1 eV, has a peak of 14 at 4.2 eV.", "Light of 589 nm lies above the direct gap, so the index there is the real part of a complex one, which we haven't tested and which can change fast with the wavelength. The mean index rises by 0.5409 from 656 to 486 nm, for an Abbe number of 4.7, which doesn't count, since the crystal absorbs at or near those wavelengths.", "Sunlight (AM1.5G) offers 31.1 mA/cm² above the band gap of 1.44 eV, of which a film 500 nm thick on a mirror, with no reflection at its front, absorbs 17.1. With only the radiative loss of a perfect absorber with that gap, a film's efficiency would be 17.8%.", "Spin–orbit coupling, which is left out, narrows the least direct gap by 0.61 eV, and may move the onsets by as much. The absorption at 589 nm could then be much stronger. A solar cell's efficiency could be far from this one."]}, "run_times": {"this_property": ["HSE06 single point with band energies, 2 runs (8 atoms, 4×4×4 k-mesh): 33 s (bands at 3 k-points) and 38 s (bands at 1 k-point) on 16 vCPUs (AMD EPYC).", "r²SCAN+rVV10 single point with independent-particle optics, 2 runs (8 atoms, 4×4×4 k-mesh): 30 s (1 k-point for the optics, 14 empty bands) and 2.1 min (44 empty bands, k·p interpolation between the k-points) on 4 vCPUs (Intel Xeon).", "Together these used 29 vCPU-minutes."]}}